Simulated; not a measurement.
{"series": "Sharp joins with TiC(001)", "what_changes": "the other conductor, and with it the match of the lattices", "about": "These values are gathered from the members' own records, and the series may have further members that aren't given here. A pair of members is compared in the methods that have both. The methods disagree on it if two put it in opposite orders, each by more than any stated margin, and it's otherwise too close to tell if one is within that margin. Signs are counted likewise. A percentage is null where the mean size is within the margin. Agreement between methods doesn't show that they're right.", "quantities": [{"quantity": "the specific resistance at 300 K, in fΩ m²", "methods_and_checks": ["Landauer transmission at zero bias between perfect leads, by plane-wave DFT, with every method on one structure. The value is 1/G − (1/G₁ + 1/G₂)/2, where G₁ and G₂ are the ballistic conductances of the two leads alone. This method missed its lab check. On sharp joins of 27 pairs of elemental metals, the main method differed from the resistances measured in cold, mostly sputtered multilayers by a factor of 1.8 on average, with 16 too high, and several off by over threefold. A magnet counted by a quarter of the sum of its two spins' resistances. Without the 4 pairs that mix most in those samples the mean factor was 1.6. Where two pairs' measurements differ by over 75%, it ordered them rightly 83% of the time. Through a layer of h-BN it was many orders of magnitude under the one measurement, whose transferred sheet may not have been in clean contact. We found no usable measurement for a conducting liner, a residue or a compound's join."], "members": [{"member": "Cu(111)", "note": "3:5 cells of TiC:Cu, with their closest rows of metal atoms 14° apart and strains of up to 1.3%. Other forms, in r²SCAN: 18.5 (0.02 J/m² higher).", "r²SCAN": 40.1, "PBEsol": 35.8, "LAK": 41.3}, {"member": "Ir(111)", "note": "11:16 cells of TiC:Ir, with their closest rows of metal atoms 4° apart and strains of up to 1.0%. The first transmission failed in PBEsol+SOC, and was run again with other settings. In r²SCAN, PBEsol and LAK the slab has about 15 Å of each crystal, k-points that span 57 Å and Fermi–Dirac occupations at 300 K. In PBEsol+SOC the slab has about 15 Å of each crystal, k-points that span 38 Å and Fermi–Dirac occupations at 300 K. Other forms, in r²SCAN: 3.41 (0.00 J/m² higher).", "r²SCAN": 3.4, "PBEsol": 3.4, "LAK": 3.32, "PBEsol+SOC": 3.36}, {"member": "Mo(110)", "note": "5:7 cells of TiC:Mo, with their closest rows of metal atoms 9° apart and strains of up to 1.5%.", "r²SCAN": 6.64, "PBEsol": 6.29, "LAK": 6.63}, {"member": "Rh(111)", "note": "10:15 cells of TiC:Rh, with their closest rows of metal atoms 4° apart and strains of up to 1.0%.", "r²SCAN": 3.5, "PBEsol": 3.58, "LAK": 3.42}, {"member": "Ru(0001)", "note": "10:15 cells of TiC:Ru, with their closest rows of metal atoms 4° apart and strains of up to 1.3%.", "r²SCAN": 5.68, "PBEsol": 5.31, "LAK": 5.64}, {"member": "W(110)", "note": "5:7 cells of TiC:W, with their closest rows of metal atoms 9° apart and strains of up to 1.8%.", "r²SCAN": 7.64, "PBEsol": 7.17, "LAK": 7.93, "PBEsol+SOC": 7.41}], "agreement": {"margin": 0.02, "all methods": {"on_each_member's_sign": {"agree": 6, "disagree": 0}, "on_each_pair's_order": {"agree": 15, "disagree": 0}}, "PBEsol against r²SCAN": {"on_each_member's_sign": {"agree": 6, "disagree": 0}, "on_each_pair's_order": {"agree": 15, "disagree": 0}, "mean_difference": -0.902, "mean_absolute_difference_as_percent_of_the_mean_size": 8.3, "mean_absolute_difference_in_changes_between_members_as_percent_of_their_mean_size": 11.8}, "LAK against r²SCAN": {"on_each_member's_sign": {"agree": 6, "disagree": 0}, "on_each_pair's_order": {"agree": 15, "disagree": 0}, "mean_difference": 0.213, "mean_absolute_difference_as_percent_of_the_mean_size": 2.5, "mean_absolute_difference_in_changes_between_members_as_percent_of_their_mean_size": 3.8}, "PBEsol+SOC against r²SCAN": {"on_each_member's_sign": {"agree": 2, "disagree": 0}, "on_each_pair's_order": {"agree": 1, "disagree": 0}, "mean_difference": -0.135, "mean_absolute_difference_as_percent_of_the_mean_size": 2.4, "mean_absolute_difference_in_changes_between_members_as_percent_of_their_mean_size": 4.5}}}, {"quantity": "the work of adhesion (the least, where several interfaces were parted), in J/m²", "methods_and_checks": ["Plane-wave DFT, at 0 K, with the other methods as single points. Works of adhesion missed our lab check, on 12 similar pairs, nearly all with Cu. Clean cells at 0 K differed from the measurements, most of which were made hot, by 99% of their size on average (10 too high)."], "members": [{"member": "Cu(111)", "note": "3:5 cells of TiC:Cu, with their closest rows of metal atoms 14° apart and strains of up to 1.3%.", "r²SCAN": 1.99, "PBEsol": 2.18, "RPBE": 1.49}, {"member": "Ir(111)", "note": "11:16 cells of TiC:Ir, with their closest rows of metal atoms 4° apart and strains of up to 1.0%.", "r²SCAN": 2.94, "PBEsol": 3.23, "RPBE": 2.31}, {"member": "Mo(110)", "note": "5:7 cells of TiC:Mo, with their closest rows of metal atoms 9° apart and strains of up to 1.5%.", "r²SCAN": 3.43, "PBEsol": 3.77, "RPBE": 2.92}, {"member": "Rh(111)", "note": "10:15 cells of TiC:Rh, with their closest rows of metal atoms 4° apart and strains of up to 1.0%.", "r²SCAN": 2.93, "PBEsol": 3.29, "RPBE": 2.29}, {"member": "Ru(0001)", "note": "10:15 cells of TiC:Ru, with their closest rows of metal atoms 4° apart and strains of up to 1.3%.", "r²SCAN": 3.14, "PBEsol": 3.56, "RPBE": 2.54}, {"member": "W(110)", "note": "5:7 cells of TiC:W, with their closest rows of metal atoms 9° apart and strains of up to 1.8%.", "r²SCAN": 3.7, "PBEsol": 4.01, "RPBE": 3.18}], "agreement": {"margin": 0.05, "all methods": {"on_each_member's_sign": {"agree": 6, "disagree": 0}, "on_each_pair's_order": {"agree": 14, "disagree": 0, "too_close_to_tell": 1}}, "PBEsol against r²SCAN": {"on_each_member's_sign": {"agree": 6, "disagree": 0}, "on_each_pair's_order": {"agree": 14, "disagree": 0, "too_close_to_tell": 1}, "mean_difference": 0.318, "mean_absolute_difference_as_percent_of_the_mean_size": 10.5, "mean_absolute_difference_in_changes_between_members_as_percent_of_their_mean_size": 13.6}, "RPBE against r²SCAN": {"on_each_member's_sign": {"agree": 6, "disagree": 0}, "on_each_pair's_order": {"agree": 14, "disagree": 0, "too_close_to_tell": 1}, "mean_difference": -0.567, "mean_absolute_difference_as_percent_of_the_mean_size": 18.8, "mean_absolute_difference_in_changes_between_members_as_percent_of_their_mean_size": 11.1}}}]}